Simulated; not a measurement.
{"formula": "HgCd2Te2Se", "space_group": "Cmc2_1", "property": "point defect", "of": {"defect": "N on Te's site"}, "method": {"name": "DD-RSH-CAM supercell at one k-point, with the atoms held where r²SCAN+rVV10 left them after a search in PBEsol, and corrected for its size", "program": "VASP 6.6.1, with our DFT code for the band gap and the permittivities, and pydefect 0.10.1 for the correction", "known_error": "Four deep acceptors' levels were 0.4 to 1.2 eV deeper than measured."}, "notes": ["Charges from +1 to −1 were calculated, in a supercell of 48 atoms whose images lie 10.8 Å apart. There, at one mean-value k-point, away from Γ, VASP relaxed eight defect structures with PBEsol, and then, with r²SCAN+rVV10, the best at each charge that the defect held. A relaxation stops, often at its first step in the second functional, once it is predicted to gain under 4 meV more in the first or 8 meV in the second, and that gain is counted. One that runs out of steps may have up to 50 meV left. The size correction (after Kumagai and Oba) uses a static permittivity of 12.6 to 13.7 by axis.", "Only the nearest neighbours are listed, so longer bonds may be left out.", "A shallow level's depth isn't the hybrid's own, since the model takes its mass and permittivity from the study in r²SCAN.", "The remaining notes are on the crystal's structure and ground state.", "Without spin–orbit coupling, a narrow gap in r²SCAN+rVV10 of a compound of Sb, Te, Hg or Tl can be too wide as well as too narrow.", "With spin–orbit coupling a gap in r²SCAN+rVV10 is usually too narrow, so it needn't be nearer the real one than the gap without."], "caution": "Some of these results are doubtful; see the notes after them.", "structure": {"cell": {"a": 13.528, "b": 7.801, "c": 7.404}, "sites": [["Hg", "4a", 0, 0.1631, 0], ["Cd", "8b", 0.158, 0.3232, 0.4751], ["Te", "8b", 0.1656, 0.3336, 0.8561], ["Se", "4a", 0, 0.1575, 0.361]], "relaxed_in": "r²SCAN+rVV10", "starting_structure": "a calculated one from the Alexandria database"}, "values": {"host_band_gap_eV": 1.35, "stable_charges": [0, -1], "transition_levels": [{"charges": "0/-1", "above_valence_band_eV": 0.03, "below_conduction_band_eV": 1.32, "kind": "shallow acceptor"}]}, "ground_state": {"method": "r²SCAN+rVV10", "program": "our DFT code", "energy_above_hull_meV_per_atom": 35, "magnetic_order": "none"}, "notes_on_the_results": {"notes": ["VASP then ran DD-RSH-CAM on two of the defect's structures and on the perfect cell, with the atoms held. Those are the states that were stable in r²SCAN or might become so, and the hybrid hasn't tested any other charge. The valence-band top is the perfect cell's highest level, moved by r²SCAN's step from its k-point to the true top, and the gap of 1.3 eV is DD-RSH-CAM's by our DFT code. These values leave out spin–orbit coupling, which narrows the ground state's gap by 0.19 eV. DD-RSH-CAM's share of exact exchange falls from 100% at short range to 12% at long range, which is the inverse of the crystal's electronic permittivity, and is half way between at 0.4 Å.", "As the Fermi level rises through the gap, the defect's charge goes from 0 to −1. (0/−1) is shallow: no deeper state of its hole was found, and a hydrogen-like model with a calculated band mass of 0.36 free-electron masses binds it by roughly 0.028 eV. No positive state was found to be stable in the gap.", "Counting from the valence-band top, the study from r²SCAN+rVV10's energies, in HSE06's gap of 1.0 eV, has (0/−1) shallow, about 0.028 eV from the valence-band top by a hydrogen-like model.", "At a charge of −1, it has 1 Hg at 2.19 Å and 3 Cd at 2.21 Å, where Te had 1 Hg at 2.81 Å and 3 Cd at 2.82 Å.", "In DD-RSH-CAM some of the charge is in a band at a charge of 0, so that state is left out.", "These further numbers aren't settled. A state at a charge of 0 isn't counted, since some of the charge is in a band. If it is counted, then by DD-RSH-CAM's own states, at 0 and −1, (0/−1) lies 0.14 eV above the valence-band top. The energy of so spread a hole depends on the cell. At its one k-point, the perfect crystal's highest filled level lies 0.16 eV below the valence-band top, and the hole gains up to 0.19 eV by exchange with itself."]}, "run_times": {"this_property": ["Our DFT code, r²SCAN DFPT permittivity and Born charges with their ground state (12 atoms, 5×5×5 k-mesh, further k-points of its own for the field's response): 9.0 min on 4 vCPUs (Intel Xeon Platinum 8488C).", "Our DFT code, RPA@r²SCAN dielectric matrix at one q-point with its ground state (12 atoms, 2 k-points, 1,630 empty bands, 150 eV screening cutoff): 71 s on 16 vCPUs (AMD EPYC).", "Our DFT code, DD-RSH-CAM single point (12 atoms, 36 k-points): 3.7 min on 16 vCPUs (AMD EPYC).", "Our DFT code, r²SCAN single point, 2 runs (12 atoms): 14 s (3×3×3 k-mesh) and 35 s (5×5×5 k-mesh) on 4 vCPUs (AMD EPYC).", "Our DFT code, r²SCAN single point with band energies (12 atoms, 72 k-points, bands at 76 k-points): 23 s on 16 vCPUs (AMD EPYC).", "Our DFT code, r²SCAN single point with band energies (12 atoms, 72 k-points, bands at 4 k-points): 23 s on 4 vCPUs (AMD EPYC).", "Our DFT code, HSE06 single point (12 atoms, 36 k-points): 2.3 min on 16 vCPUs (AMD EPYC).", "Our DFT code, r²SCAN single point with band energies (12 atoms, 60 k-points, bands at 4 k-points): 24 s on 4 vCPUs (AMD EPYC).", "Our DFT code, r²SCAN DFPT Γ-point phonons, permittivity and Born charges with their ground state (12 atoms, 5×5×5 k-mesh, further k-points of its own for the field's response): 3.7 min on 16 vCPUs (AMD EPYC).", "pydefect, finite-size charge corrections, 8 runs: 2 s each on 4 vCPUs (AMD EPYC), summing to 16 s.", "Its runs, timed or not, include those on the perfect crystal, and the semilocal search for the defect's structures."]}}